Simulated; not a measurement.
{"stack": "Al₂O₃ on 4H-SiC(0001)", "model": "The clean cell has 285 atoms and is 11.1 × 11.1 Å in the plane. It repeats 12 Å of 4H-SiC and 12 Å of amorphous Al₂O₃, with no vacuum. The cell is a periodic stack of 12 Å of 4H-SiC(0001), at its own r²SCAN lattice in the plane, and 12 Å of amorphous Al₂O₃, of about 3.1 g/cm³. The channel's two faces have 13 Si–O, 7 C–Al, 6 C–O, 2 C–H and 2 Si–H bonds. The film has just enough oxygen to close every shell. The learned potentials NEP89 and PET-MAD melted the film and cooled it over about 90 ps, with restraints that kept the faces' chosen bonds, the layers and a small dipole, and kept it from crystallising. It was chosen from several such quenches for a clean gap and a weak field in the channel, in r²SCAN. r²SCAN made and undid 12 defects in it, to let it settle, and relaxed its atoms and its period. A real interface has many local structures, and this is only one model. The disorder of so small a cell leaves a built-in field of about 0.9 V/nm in the film, in HSE06, which shifts its levels with depth.", "method": "Plane-wave PAW DFT, with waves that fade out about a cutoff of 510 eV and end at 561, the one k-point (¼, ¼, ¼) and 0.01 eV of Gaussian smearing. The meta-GGA r²SCAN and the screened hybrid HSE06 each relaxed all the atoms, at a fixed lattice. A layer's band edges are calculated apart, in the same functional on a k-mesh, and lined up by the potential at its inner atoms. They are the bulk material's, and lack a thin layer's confinement, though a monolayer's are those of the lone sheet. A crystal's have r²SCAN's shift from spin–orbit coupling, which nothing else has, and a glass's lie in the tails of its bands. The edges of 4H-SiC are its own crystal's, unstrained, over the whole zone and with r²SCAN's shift from spin–orbit coupling. The edges of amorphous Al₂O₃ are the mean highest filled and lowest empty levels of 6 bulk cells of about 110 atoms. They lie in its bands' tails, lack spin–orbit coupling, and in HSE06 scatter by 0.16 and 0.10 eV. Learned potentials quenched those cells, which were picked from more for a low energy and a wide gap, and DFT relaxed them.", "known_errors": "Against 36 measured valence offsets at insulators, HSE06 was 0.73 eV off on average (36% of their size), mostly too low. That missed our marks, but beat predicting no change between like cases. Against 21 measured barriers for electrons, counted from either edge of the channel, HSE06 was 0.62 eV off on average (19% of their size). That missed our marks, but beat predicting no change between like cases. Laboratories differ by over 1 eV on several of these pairs, and many samples have an interlayer that these stacks lack. This stack's HSE06 barrier for holes from 4H-SiC into amorphous Al₂O₃, at its (0001) face, is 0.25 eV (14%) under one laboratory's measurement. This stack's HSE06 barrier for electrons from 4H-SiC into amorphous Al₂O₃, at its (0001) face, is 0.89 eV (57%) under one laboratory's measurement. So small an interface with a glass has a dipole of its own: over the unstrained models of SiO₂ on Si(001), HSE06's barrier for holes runs from 3.4 to 4.1 eV, a range of 18%. G₀W₀'s edges aren't shown to be better than the hybrids'. It has no vertex terms or vibrations, its gap of Si is 1.41 eV, or 26% over the 1.12 measured at room temperature, and a start from r²SCAN made seven crystals' gaps 6 to 15% narrower.", "band_offsets": [{"at": "interface 1, the Si face, (0001), of 4H-SiC under Al₂O₃", "from": "4H-SiC", "into": "amorphous Al₂O₃", "barrier for holes, eV": {"HSE06": 1.62, "HISS": 1.93, "TASK": 1.39, "r²SCAN": 1.22}, "barrier for electrons, eV": {"HSE06": 0.69, "HISS": 0.9, "TASK": 1.78, "r²SCAN": 0.55}}, {"at": "interface 2, the C face, (000-1), of 4H-SiC under Al₂O₃", "from": "4H-SiC", "into": "amorphous Al₂O₃", "barrier for holes, eV": {"HSE06": 2.45, "HISS": 2.78, "TASK": 2.26, "r²SCAN": 2.01}, "barrier for electrons, eV": {"HSE06": -0.14, "HISS": 0.06, "TASK": 0.9, "r²SCAN": -0.24}}], "layers": [{"material": "4H-SiC", "heights_angstrom": [-0.6, 11.8], "bulk_gap_eV": {"HSE06": 3.13, "HISS": 3.67, "TASK": 2.96, "r²SCAN": 2.6}, "the edges' shifts by G₀W₀ from HSE06, in the bulk crystal, eV": {"valence": -0.68, "conduction": -0.13}, "HSE06's slope of an electron's energy along z, eV/nm, by a fit that is drawn towards zero where the sites scatter": 0.21}, {"material": "amorphous Al₂O₃", "heights_angstrom": [11.8, 23.7], "bulk_gap_eV": {"HSE06": 5.44, "HISS": 6.51, "TASK": 6.12, "r²SCAN": 4.37}, "HSE06's slope of an electron's energy along z, eV/nm, by a fit that is drawn towards zero where the sites scatter": -0.92}], "this_cell's_own_gap_at_its_k_point_eV": {"HSE06": 3.72, "HISS": 4.33, "TASK": 3.57, "r²SCAN": 3.02}, "structure_in_HSE06": {"lattice_angstrom": [[11.097, 0.0, 0.0], [-0.427, 11.089, 0.0], [0.219, 0.271, 24.274]], "symbols": ["C", "C", "C", "C", "C", "C", "C", "C", "C", "C", "C", "C", "C", "C", "C", "Si", "Si", "Si", "Si", "Si", "Si", "Si", "Si", "Si", "Si", "Si", "Si", "Si", "Si", "Si", "C", "C", "C", "C", "C", "C", "C", "C", "C", "C", "C", "C", "C", "C", "C", "Si", "Si", "Si", "Si", "Si", "Si", "Si", "Si", "Si", "Si", "Si", "Si", "Si", "Si", "Si", "C", "C", "C", "C", "C", "C", "C", "C", "C", "C", "C", "C", "C", "C", "C", "Si", "Si", "Si", "Si", "Si", "Si", "Si", "Si", "Si", "Si", "Si", "Si", "Si", "Si", "Si", "C", "C", "C", "C", "C", "C", "C", "C", "C", "C", "C", "C", "C", "C", "C", "Si", "Si", "Si", "Si", "Si", "Si", "Si", "Si", "Si", "Si", "Si", "Si", "Si", "Si", "Si", "C", "C", "C", "C", "C", "C", "C", "C", "C", "C", "C", "C", "C", "C", "C", "Si", "Si", "Si", "Si", "Si", "Si", "Si", "Si", "Si", "Si", "Si", "Si", "Si", "Si", "Si", "H", "O", "O", "O", "O", "O", "O", "H", "O", "O", "O", "O", "O", "O", "O", "O", "O", "O", "H", "O", "O", "H", "O", "O", "Al", "Al", "Al", "O", "Al", "O", "O", "O", "Al", "O", "Al", "Al", "O", "Al", "O", "O", "O", "O", "Al", "O", "Al", "O", "Al", "O", "O", "Al", "Al", "O", "O", "O", "O", "O", "Al", "Al", "Al", "Al", "O", "O", "O", "Al", "O", "O", "Al", "O", "O", "O", "Al", "Al", "O", "Al", "O", "O", "O", "Al", "O", "O", "Al", "O", "Al", "Al", "O", "O", "O", "O", "O", "O", "O", "O", "Al", "Al", "Al", "Al", "O", "Al", "Al", "O", "Al", "O", "Al", "Al", "Al", "O", "O", "O", "O", "O", "Al", "O", "Al", "Al", "Al", "O", "Al", "Al", "Al", "Al", "O", "O", "Al", "Al", "O", "O", "Al", "O", "Al", "Al", "Al", "O", "O", "O", "O"], "positions_angstrom": [[0.05, 0.08, 0.29], [2.21, 2.33, 0.37], [1.28, 5.23, 0.37], [0.43, 8.2, 0.21], [5.16, 1.51, 0.32], [4.27, 4.43, 0.18], [3.42, 7.51, 0.28], [2.58, 10.47, 0.28], [8.17, 0.79, 0.13], [7.3, 3.74, 0.22], [6.48, 6.65, 0.23], [5.58, 9.62, 0.19], [10.32, 3.07, 0.23], [9.45, 5.97, 0.43], [8.67, 8.9, 0.26], [0.45, 1.83, 0.89], [3.48, 1.06, 0.99], [2.63, 4.05, 1.0], [1.69, 7.01, 0.87], [0.86, 9.89, 0.89], [6.47, 0.26, 0.81], [5.6, 3.26, 0.85], [4.73, 6.18, 0.77], [3.91, 9.2, 0.91], [8.6, 2.51, 0.8], [7.72, 5.44, 0.91], [6.88, 8.39, 0.8], [10.7, 4.73, 1.06], [9.9, 7.69, 0.99], [8.99, 10.67, 0.86], [0.48, 1.8, 2.78], [3.46, 1.05, 2.83], [2.61, 4.02, 2.85], [1.74, 6.96, 2.78], [0.91, 9.92, 2.78], [6.46, 0.29, 2.73], [5.6, 3.26, 2.75], [4.73, 6.22, 2.71], [3.88, 9.2, 2.78], [8.59, 2.51, 2.73], [7.72, 5.46, 2.79], [6.9, 8.43, 2.72], [10.71, 4.73, 2.89], [9.87, 7.7, 2.85], [9.01, 10.66, 2.76], [1.75, 0.55, 3.42], [0.9, 3.5, 3.46], [0.05, 6.47, 3.46], [3.91, 2.78, 3.44], [3.04, 5.75, 3.42], [2.18, 8.68, 3.41], [6.88, 2.02, 3.37], [6.01, 4.99, 3.39], [5.18, 7.94, 3.36], [4.34, 10.9, 3.42], [9.86, 1.3, 3.39], [8.99, 4.23, 3.43], [8.15, 7.2, 3.41], [7.31, 10.16, 3.38], [10.29, 9.43, 3.42], [1.75, 0.55, 5.31], [0.91, 3.5, 5.34], [0.05, 6.47, 5.34], [3.9, 2.77, 5.32], [3.04, 5.74, 5.31], [2.18, 8.68, 5.3], [6.88, 2.03, 5.27], [6.01, 4.99, 5.29], [5.17, 7.94, 5.27], [4.32, 10.9, 5.3], [9.86, 1.3, 5.29], [9.0, 4.24, 5.32], [8.15, 7.21, 5.3], [7.31, 10.16, 5.28], [10.29, 9.43, 5.31], [0.48, 1.78, 5.94], [3.47, 1.04, 5.93], [2.62, 4.01, 5.94], [1.76, 6.96, 5.95], [0.91, 9.91, 5.93], [6.46, 0.3, 5.91], [5.61, 3.27, 5.92], [4.75, 6.23, 5.92], [3.89, 9.18, 5.92], [8.58, 2.52, 5.93], [7.72, 5.48, 5.92], [6.87, 8.44, 5.92], [10.72, 4.74, 5.95], [9.86, 7.71, 5.93], [9.01, 10.66, 5.92], [0.48, 1.78, 7.82], [3.46, 1.05, 7.81], [2.62, 4.0, 7.82], [1.76, 6.95, 7.83], [0.91, 9.91, 7.81], [6.45, 0.3, 7.8], [5.61, 3.27, 7.81], [4.75, 6.23, 7.81], [3.89, 9.18, 7.82], [8.57, 2.52, 7.81], [7.74, 5.49, 7.8], [6.87, 8.44, 7.8], [10.72, 4.74, 7.83], [9.86, 7.71, 7.8], [9.01, 10.66, 7.8], [0.05, 0.04, 8.43], [2.19, 2.28, 8.45], [1.33, 5.23, 8.46], [0.47, 8.18, 8.45], [5.18, 1.54, 8.42], [4.33, 4.5, 8.44], [3.47, 7.45, 8.45], [2.61, 10.42, 8.45], [8.14, 0.79, 8.44], [7.31, 3.78, 8.45], [6.46, 6.71, 8.45], [5.6, 9.66, 8.46], [10.28, 3.0, 8.43], [9.44, 5.99, 8.44], [8.58, 8.93, 8.44], [0.06, 0.03, 10.31], [2.2, 2.28, 10.36], [1.33, 5.21, 10.37], [0.48, 8.17, 10.34], [5.18, 1.56, 10.29], [4.33, 4.49, 10.33], [3.46, 7.45, 10.35], [2.61, 10.43, 10.36], [8.12, 0.79, 10.33], [7.33, 3.8, 10.37], [6.47, 6.71, 10.34], [5.58, 9.66, 10.36], [10.27, 2.99, 10.31], [9.46, 6.01, 10.31], [8.57, 8.94, 10.31], [0.47, 1.76, 10.9], [3.49, 1.07, 10.96], [2.63, 4.01, 10.94], [1.75, 6.92, 10.96], [0.91, 9.88, 10.95], [6.4, 0.3, 10.98], [5.63, 3.27, 10.92], [4.76, 6.22, 10.94], [3.88, 9.17, 10.95], [8.55, 2.51, 10.9], [7.79, 5.55, 11.03], [6.87, 8.43, 10.99], [10.69, 4.73, 10.94], [9.86, 7.73, 10.96], [9.0, 10.66, 10.9], [0.5, 1.72, 12.37], [3.64, 1.17, 12.63], [2.79, 4.02, 12.63], [1.84, 6.88, 12.63], [0.89, 9.69, 12.59], [6.17, 0.35, 12.61], [5.62, 3.2, 12.59], [4.74, 6.2, 12.43], [3.75, 9.26, 12.61], [8.44, 2.44, 12.56], [7.99, 5.72, 12.66], [6.91, 8.29, 12.59], [10.57, 4.66, 12.52], [9.75, 7.91, 12.61], [9.08, 10.74, 12.54], [0.38, 0.34, 23.15], [2.61, 2.81, 23.19], [1.22, 5.26, 23.23], [5.36, 1.78, 23.5], [3.53, 8.06, 23.14], [2.76, 10.96, 23.05], [9.72, 6.29, 23.62], [9.35, 9.14, 23.13], [1.09, 12.46, 21.06], [-2.99, 7.43, 13.55], [1.08, 16.9, 21.43], [0.57, -5.61, 15.98], [1.37, 9.09, 21.53], [-6.66, 4.39, 16.41], [8.13, 5.51, 19.77], [9.77, 5.21, 15.05], [11.67, 10.67, 16.63], [12.88, 8.42, 19.84], [10.63, 2.62, 19.24], [2.84, 7.16, 16.48], [8.64, 6.48, 18.36], [6.4, 1.39, 16.89], [5.49, 13.14, 20.46], [12.37, 4.54, 14.96], [8.7, -3.69, 21.71], [-0.2, 0.03, 14.41], [5.97, -1.61, 18.89], [9.43, 6.29, 20.93], [7.36, 10.02, 16.89], [6.9, -5.97, 19.95], [15.62, 8.01, 16.82], [4.24, 10.83, 13.47], [6.45, 5.15, 21.78], [3.3, -4.01, 14.72], [12.23, -8.3, 15.06], [-1.73, 4.09, 13.66], [7.32, 14.86, 14.58], [8.53, 2.63, 18.09], [13.4, 8.88, 16.85], [-1.97, -2.18, 14.61], [5.72, 7.87, 21.86], [3.02, 9.33, 22.05], [17.94, 2.95, 17.7], [1.92, 10.44, 17.86], [0.23, 0.94, 17.57], [-5.53, -0.6, 15.14], [3.13, -1.1, 19.35], [10.33, 2.61, 14.13], [3.94, 4.06, 22.63], [7.64, 6.82, 15.24], [7.2, 2.34, 21.79], [-0.94, 9.44, 13.68], [1.4, -4.2, 16.61], [-3.73, 0.81, 19.55], [5.36, 6.46, 19.52], [13.54, -2.6, 13.67], [4.73, -0.62, 19.68], [11.57, 8.79, 14.77], [8.51, 9.19, 21.41], [0.68, 4.18, 21.2], [2.02, 1.66, 14.89], [10.63, -1.39, 20.97], [1.88, 5.16, 18.41], [9.61, 1.16, 21.2], [8.89, 5.07, 17.32], [7.55, -0.78, 18.68], [-0.14, 2.39, 16.64], [0.37, 8.62, 16.6], [-7.82, 2.11, 18.57], [6.16, 3.46, 19.36], [3.42, 5.47, 21.61], [16.03, -0.77, 21.44], [3.14, -0.95, 14.6], [-1.02, 0.14, 18.54], [9.81, 7.24, 19.42], [13.47, 3.55, 19.2], [3.89, 0.04, 17.03], [7.11, 0.1, 15.78], [5.75, 9.59, 22.5], [7.83, 12.03, 22.38], [6.88, 6.78, 22.57], [4.17, 12.27, 19.48], [6.48, 13.46, 13.75], [-0.01, 8.53, 22.53], [1.84, 1.09, 18.38], [11.15, 0.26, 21.5], [0.58, 9.06, 18.63], [4.74, 1.37, 16.24], [5.63, 7.78, 18.2], [-0.77, -2.02, 18.98], [11.02, 6.84, 21.73], [3.94, 4.4, 14.73], [-7.85, 5.53, 17.26], [7.69, -0.73, 21.97], [-3.81, 7.45, 17.71], [10.84, 4.22, 22.74], [-2.91, 9.31, 19.61], [2.56, 12.53, 22.14], [-1.53, 1.04, 13.75], [-2.52, -2.7, 16.22], [8.82, 15.79, 22.02], [9.15, 1.46, 19.4], [4.04, 2.92, 13.55], [7.54, 16.23, 15.72], [15.52, 6.89, 21.06], [15.14, 2.77, 17.13], [-1.39, 8.46, 17.15], [1.51, -0.06, 14.88], [13.65, 5.42, 13.93], [-5.3, 15.46, 16.76], [1.27, 17.52, 19.68], [1.01, 2.84, 20.12], [4.72, 13.05, 14.63], [-1.06, 3.57, 17.75], [7.66, 3.96, 22.52], [3.81, 9.62, 16.06], [14.47, 8.12, 20.62], [3.99, 13.64, 21.61], [0.35, 4.7, 17.64], [7.96, 1.03, 14.6]]}, "run_times": ["r²SCAN relaxation (285 atoms): 49 s on 16 vCPUs (AMD EPYC).", "r²SCAN single point with a search for lower states in the DFT code (285 atoms): 80 s on 16 vCPUs (AMD EPYC).", "HSE06 relaxation (285 atoms): 221 s on 16 vCPUs (AMD EPYC).", "HSE06 single point with a search for lower states in the DFT code (285 atoms): 33 s on one H200.", "HISS single point with a search for lower states in the DFT code (285 atoms): 75 s on one H200.", "TASK single point with a search for lower states in the DFT code (285 atoms): 85 s on 16 vCPUs (AMD EPYC)."]}